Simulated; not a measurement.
{"formula": "In6Se3S2", "space_group": "R-3m", "property": "lattice thermal conductivity", "of": {"temperature_K": 300}, "method": {"name": "the phonons' Boltzmann equation with three-phonon, four-phonon and isotope scattering but none by electrons, and wave-like tunnelling between branches, on forces from r²SCAN+rVV10", "program": "The DFT code, phono3py 4.13 and FourPhonon 1.3, with our own scripts for the force constants", "known_error": "In our test on six metals, against the lattice's part in published calculations that have the electrons' scattering, three came within 15% and three were about 2 to 4 times too high, and four carbides and nitrides that we checked for their high values were 4 to 9 times too high."}, "notes": ["Se and S are ordered here on sites with like surroundings, over which a real sample may mix them at random. The conductivity is the ordered model's. Scattering by disorder is left out, so the disordered alloy's may be several times lower, above all where it mixes unlike masses.", "The conductivity is a mean over directions, for the perfect lattice as it is at 0 K, whether or not that survives to this temperature.", "The force constants were fitted to the forces in 92 randomly displaced supercells, without the long-range forces of Born charges, which need a gap.", "The strongest bonds set the cubic forces' share, which says little of a loosely held atom.", "The carriers' medians are weighted by the heat that each mode carries, and that of the free path needn't be the product of the other two. These medians follow whichever modes still carry the heat, so more scattering can raise them.", "Branches are counted from the lowest at each wavevector.", "The phonons' mesh has 867 wavevectors, and a listed mode's share of the heat is that of all its equivalent wavevectors together. The modes nearest Γ also stand for the longer waves that the mesh misses, so their shares, and those of the lowest frequencies, depend on the mesh. The four-phonon rates are sampled at random, so the lifetime and share of a mode that is scattered mostly that way can be far off.", "Tunnelling between branches is in the conductivity, and is left out of the shares of the heat and of the medians.", "The grains' walls are taken to scatter every phonon. The values by axis within one grain have the bulk crystal's tunnelling.", "An element's sites are numbered in the order in which the structure lists them.", "The heat capacity and the diffusivity too are the vibrations' alone.", "The supercells' electrons are smeared by 0.2 eV, which weakens any anomaly that comes from the Fermi surface.", "Wavevectors q are in the reciprocal axes of the conventional cell."], "caution": "Some of these results are doubtful; see the notes after them.", "values": {"conductivity_W_per_m_K": 0.67, "conductivity_by_axis_W_per_m_K": {"a": 0.8, "b": 0.8, "c": 0.41}, "isotopically_pure_conductivity_W_per_m_K": 0.67, "conductivity_in_100_nm_grains_W_per_m_K": 0.63, "conductivity_by_axis_within_one_100_nm_grain_W_per_m_K": {"a": 0.76, "b": 0.76, "c": 0.38}, "frequency_below_which_heat_is_carried_in_100_nm_grains_cm-1": {"50%": 41, "90%": 111}, "percent_of_heat_by_the_lowest_three_branches_in_100_nm_grains": 39, "lattice_thermal_diffusivity_mm2_per_s": 0.42, "isochoric_heat_capacity_MJ_per_m3_K": 1.6, "heat_carriers": {"median_free_path_nm": 3.5, "median_speed_km_per_s": 1.3, "median_lifetime_ps": 2.6, "percent_of_heat_capacity_that_carries_half_the_heat": 3.3}, "frequency_below_which_heat_is_carried_cm-1": {"50%": 39, "90%": 105}, "percent_of_heat_by_frequency_cm-1": {"0 to 20": 20, "20 to 40": 32, "40 to 60": 16, "60 to 80": 15, "80 to 100": 6, "100 to 120": 4, "120 to 140": 1, "140 to 160": 3, "over 160": 4}, "percent_of_heat_by_branch": {"1": 11, "2": 16, "3": 15, "4": 6, "5": 6, "6": 4, "7 to 33": 42}, "modes_that_carry_the_most_heat": [{"branch": 3, "at": "q = (1/17, 0, 0)", "equivalent_wavevectors": 6, "frequency_cm-1": 19, "speed_km_per_s": 3.1, "lifetime_ps": 11, "percent_of_heat": 4.1}, {"branch": 2, "at": "q = (1/17, 0, 0)", "equivalent_wavevectors": 6, "frequency_cm-1": 11, "speed_km_per_s": 2.0, "lifetime_ps": 18, "percent_of_heat": 3.1}, {"branch": 3, "at": "q = (1/17, 1/17, 1)", "equivalent_wavevectors": 12, "frequency_cm-1": 21, "speed_km_per_s": 2.0, "lifetime_ps": 8.7, "percent_of_heat": 2.1}, {"branch": 2, "at": "q = (0, 1/17, 1)", "equivalent_wavevectors": 6, "frequency_cm-1": 12, "speed_km_per_s": 1.5, "lifetime_ps": 26, "percent_of_heat": 2.1}, {"branch": 5, "at": "q = (1/17, 0, 1)", "equivalent_wavevectors": 6, "frequency_cm-1": 23, "speed_km_per_s": 2.8, "lifetime_ps": 6.6, "percent_of_heat": 1.9}, {"branch": 1, "at": "q = (1/17, 0, 0)", "equivalent_wavevectors": 6, "frequency_cm-1": 9, "speed_km_per_s": 1.6, "lifetime_ps": 13, "percent_of_heat": 1.4}, {"branch": 5, "at": "q = (0, 1/17, 1)", "equivalent_wavevectors": 6, "frequency_cm-1": 26, "speed_km_per_s": 2.9, "lifetime_ps": 3.7, "percent_of_heat": 1.2}, {"branch": 3, "at": "q = (0, 0, 1)", "equivalent_wavevectors": 2, "frequency_cm-1": 14, "speed_km_per_s": 2.4, "lifetime_ps": 11, "percent_of_heat": 1.0}], "heat_capacity_weighted_anharmonic_linewidth_percent_of_frequency": 7.1, "cubic_forces_at_classical_thermal_displacements_percent_of_harmonic": 27, "four_phonon_percent_of_heat_carrying_phonons_scattering": 18, "tunnelling_percent_of_conductivity": 31}, "structure": {"cell": {"a": 3.988, "c": 60.219}, "sites": [["In", "6c", 0, 0, 0.093], ["In", "6c", 0, 0, 0.1841], ["In", "6c", 0, 0, 0.3625], ["Se", "3a", 0, 0, 0], ["Se", "6c", 0, 0, 0.2799], ["S", "6c", 0, 0, 0.4582]], "relaxed_in": "r²SCAN+rVV10", "starting_structure": "a calculated one from the Alexandria database"}, "ground_state": {"method": "r²SCAN+rVV10", "program": "dft", "energy_above_hull_meV_per_atom": 82, "magnetic_order": "none"}, "notes_on_the_results": {"notes": ["In r²SCAN+rVV10 the crystal has no gap, or one of under 0.1 eV. Heat that electrons carry, which is most of a good metal's, is left out, and so is their scattering of phonons. In our test, InAs, InSb and black phosphorus, whose calculated gaps are under 0.1 eV, came within 13% of their measured conductivities. Cu, TiC and θ-TaN came within 15% of the lattice's part in published calculations that have that scattering, but W was 4 times as high. Al was about 2 to 3.5 times as high as published even without it. TiN, HfN, TaC and NbC, which were checked for their high values, were 4 to 9 times as high as published lattice parts.", "The conductivity would be 18% higher without four-phonon scattering, and 3% lower in the relaxation-time approximation.", "Our own correction for the longest sound waves, which phono3py's mesh samples poorly, gives 5% of the conductivity.", "Tunnelling isn't calculated again for the mean values without four-phonon scattering, with one isotope of each element and in grains, but is held at 0.21 W/(m K).", "By the fitted force constants, the lowest optical mode at Γ is 25 cm⁻¹, moving the atoms mostly perpendicular to c, with 69% of its kinetic energy on In (28% on In2 and 26% on In3) and 26% on Se (15% on Se2 and 11% on Se1); and the lowest mode of the waves that double the cell, at q = (0, 0, 3/2), is 14 cm⁻¹, moving the atoms mostly perpendicular to c, with 54% of its kinetic energy on In (45% on In3) and 45% on Se (29% on Se2 and 16% on Se1). Under 40 cm⁻¹ the fit can be off by tens of cm⁻¹, and can hide a weak instability.", "At 300 K its phonons are strongly damped. Heat then also shifts their frequencies, which is left out, and can change the value by a third or more.", "A separate calculation of its harmonic spectrum, by frozen waves, found no imaginary mode at its own wavevectors."]}, "run_times": {"this_property": ["Drawing of randomly displaced supercells: 1 s on 4 vCPUs (AMD EPYC).", "r²SCAN+rVV10 single point, 96 runs: from 21 s (33 atoms, 32 k-points) to 2.3 min (55 atoms, 36 k-points) on 16 vCPUs, summing to 78 min.", "phono3py and FourPhonon, phonon Boltzmann transport with three-phonon scattering and randomly sampled four-phonon processes, after a fit of force constants to given forces (11 atoms, 867 three-phonon q-points): 4.9 min on 16 vCPUs (Intel Xeon).", "Together these used 22 vCPU-hours."]}}